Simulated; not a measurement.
{"property": "adsorption energy", "adsorbate": "CO", "adsorbate_name": "carbon monoxide", "adsorbate_formula": "CO", "surface": "bare monoclinic ZrO₂(-111)", "series": ["Adsorption of light diatomic gases on bare monoclinic ZrO₂(-111), changing the molecule", "Adsorption of CO on bare oxides, changing the oxide", "Adsorption of CO on monoclinic ZrO₂(-111), changing how the surface is ended"], "definition": "The energy of the slab with one adsorbate, less those of the relaxed clean slab and the free adsorbate, so that a negative one means binding. It has no zero-point, thermal or spin–orbit term.", "method": "Plane-wave PAW DFT in our DFT code, with a dipole correction and Gaussian smearing of 0.01 eV, extrapolated to none. r²SCAN+rVV10 relaxed the slabs at a cutoff of 570 eV with the Γ point. rev-vdW-DF2, RPBE-D3, HSE06-D3 and ωB97M-V are self-consistent single points on those structures, at 510 eV (570 for ωB97M-V). D3 is the dftd3 library's, with zero damping for RPBE and Becke–Johnson damping for HSE06. VASP 6.6.1 repeated the main single points at 600 eV, from two starts of the spins and with a free moment. The free adsorbate is in a box, at Γ. Our DFT code's cutoffs are the middle of a smooth edge, and its single points have its search for lower electronic states. The slab's runs have no spin, and that with the adsorbate was tested for a magnetic state.", "slab": "The slab was cut from the bulk crystal, with 3 trilayers, of which the lowest is held. Its back is bare and relaxed. Its cell has 72 O and 36 Zr, and one adsorbate on one side, which is 0.75 per nm².", "search": "The learned potential PET-MAD with D3 proposed poses from 80 starts and 24 further moves. DFT took a few steps in 10 trials, and went on to relax 4. The search was for the whole molecule, and didn't look for its reactions, whose products may lie much lower. Starts were put in contact, so a barrier may lie between the gas and a structure here.", "known_errors": "Against 25 measured energies of small molecules on bare MgO, TiO₂ and ZnO, r²SCAN+rVV10 passed our check. It missed them by 0.12 eV on average (20% of their mean), always binding too strongly, and changes between like cases by 0.08 eV (23%). The other methods' errors in the energies were 9% in rev-vdW-DF2, 17% in RPBE-D3, 24% in HSE06-D3 and 19% in ωB97M-V. In 76 adsorptions of molecules on silicon and, less often, its oxide and nitride, mostly weak ones, the mean differences from our values corrected to CCSD(T) were 8% (0.05 eV) for r²SCAN+rVV10, 10% for rev-vdW-DF2, 12% for ωB97M-V, 15% for RPBE-D3 and 17% for HSE06-D3. In 70 random cases, two searches that were at least as thorough as this one differed by over 0.05 eV in five (by up to 1.2 eV, or about 50%), and in a sixth only one of them found a minimum with the molecule whole. So a lower structure is missed in a few per cent or more. In 25 cases, 1.3 to 2 times the area moved the energy by 0.02 eV on average (1%), and 0.19 at most. In 27 cases on nine crystalline faces, a slab half as thick again moved it by 0.01 eV on average (1%) and 0.08 at most, but on rutile TiO₂(110) the thickness moved it by up to 0.3 eV (12%).", "adsorption_energy_eV": {"r²SCAN+rVV10": -0.56, "rev-vdW-DF2": -0.5, "RPBE-D3": -0.39, "HSE06-D3": -0.54, "ωB97M-V": -0.51, "r²SCAN+rVV10 in VASP": -0.57}, "agreement": "The 5 functionals agree on the sign. They span 0.17 eV, or 30% of r²SCAN+rVV10's value.", "log10_of_the_desorption_rate_per_s": {"about": "Only an estimate, which takes the binding energy for the barrier. Its prefactor of 1e15 per second is assumed, and could be off by two or three powers of ten. Each 0.1 eV of error in the energy is about another, and r²SCAN+rVV10 mostly binds too strongly, so the true rate is probably higher, and may lie outside the range. A reaction may come first.", "150 °C": {"r²SCAN+rVV10": 8, "range_over_the_functionals": [8, 10]}, "300 °C": {"r²SCAN+rVV10": 10, "range_over_the_functionals": [10, 12]}}, "in_r²SCAN+rVV10": {"geometry": {"about": "A bond here is a distance within 0.4 Å of the sum of two covalent radii, or 0.3 Å with H.", "binding": "Its C is bonded to 1 Zr of the surface.", "bonds_to_the_surface": {"adsorbate C to surface Zr (which had bonds to 6 O)": {"ang": [2.56], "bond_index_ICOBI": [0.29]}}, "height_of_its_lowest_C_over_the_outermost_O_ang": 1.35, "its_most_changed_bonds_free_and_adsorbed_ang": {"C–O": [[1.126, 1.122]]}, "largest_move_in_the_slab_but_for_H_ang": {"O": 0.05}, "shortest_distance_to_its_periodic_images_ang": 11.73}, "parts_of_the_energy_eV": {"straining_the_slab": 0.04, "straining_the_adsorbate": 0.0, "joining_the_two_in_those_shapes": -0.6}, "rVV10's_term_within_the_whole_eV": -0.13, "bader_charges_e": {"net_on_the_adsorbate's_atoms": 0.0, "at_its_closest_bonds_before_and_after": {"adsorbate C": [1.21, 1.17], "surface Zr (which had bonds to 6 O)": [2.65, 2.66]}}, "dipole_of_the_free_adsorbate_debye": 0.18, "shift_of_the_vacuum_level_on_adsorption_eV": -0.16, "vibrations": {"about": "Harmonic and unscaled. The slab is fixed. Modes against the surface are rough, and those under 100 cm⁻¹ aren't listed.", "free_per_cm": [2196], "adsorbed_per_cm": [2225, 296, 264, 171], "change_of_zero_point_energy_on_adsorption_eV": 0.05}, "other_relaxed_structures": [{"binding": "Its O is bonded to 1 Zr of the surface.", "closest_bonds": ["adsorbate O to surface Zr (which had bonds to 6 O), 2.64 Å"], "energy_from_the_same_zero_eV": -0.28}], "structure": {"about": "In Å, from the slab's nearest atom, with z along the outward normal.", "cell_ang": [[11.97, 0.0, 0.0], [-4.981, 11.115, 0.0], [0.0, 0.0, 26.0]], "adsorbate": ["C 0.57 0.45 2.45", "O 0.86 0.79 3.48"], "nearest_atoms_of_the_slab": ["Zr 0.00 0.00 0.00", "O -0.62 2.12 0.59", "O 2.04 0.58 -0.08", "O -1.20 -1.56 0.67", "O 1.26 -1.76 0.19", "O 2.13 3.05 1.11", "Zr 3.18 -1.23 -0.33", "O -2.03 0.47 -0.82", "Zr 0.62 3.97 0.20", "Zr 3.25 2.26 -0.33"]}}, "orbital_levels_from_the_vacuum_eV": {"about": "A thin slab's edges differ from a thick crystal's, and may be those of either face. An empty level within 1.2 eV of the vacuum is left out.", "r²SCAN+rVV10": {"clean_slab_over_the_whole_zone": {"highest_filled": -6.85, "lowest_empty": -2.74}, "free_adsorbate": {"highest_filled": -9.43, "lowest_empty": -1.61}, "with_the_adsorbate_on_the_mesh": {"highest_filled": -6.72, "lowest_empty": -2.78, "shares_of_those_on_the_adsorbate": [0.0, 0.58]}}, "HSE06": {"clean_slab_over_the_whole_zone": {"highest_filled": -7.54, "lowest_empty": -2.34}, "free_adsorbate": {"highest_filled": -10.32}, "with_the_adsorbate_on_the_mesh": {"highest_filled": -7.4, "lowest_empty": -2.29, "shares_of_those_on_the_adsorbate": [0.0, 0.45]}}}, "runs_below": "They are those on the slab with its adsorbate, and any that ran out of memory. The references' had like inputs, and are left out with their warnings. The first steps were stopped after six on purpose, which our DFT code can call a failure.", "run_times": ["search for poses with the learned potential PET-MAD-S 1.6.0 and D3 (110 atoms): 1,447 s on 16 vCPUs (AMD EPYC).", "r²SCAN+rVV10 first steps from several poses in our DFT code, 3 runs (110 atoms): 170 to 414 s each on 8 vCPUs (AMD EPYC).", "r²SCAN+rVV10 relaxation in our DFT code, 3 runs (110 atoms): 83 to 227 s each on 8 vCPUs (AMD EPYC).", "r²SCAN+rVV10 forces at displaced structures, for vibrations, in our DFT code (110 atoms): 385 s on 8 vCPUs (AMD EPYC).", "r²SCAN+rVV10 single point in our DFT code, 2 runs (110 atoms): 188 to 312 s each on 8 vCPUs (AMD EPYC).", "rev-vdW-DF2 and RPBE single points in our DFT code (110 atoms): 45 s on 8 vCPUs (AMD EPYC).", "HSE06 single point in our DFT code (110 atoms): 15 s on one H200.", "ωB97M-V single point in our DFT code (110 atoms): 33 s on one H200."]}